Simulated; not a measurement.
{"formula": "VIrSn", "space_group": "F-43m", "property": "second-order optical susceptibility", "method": {"name": "r²SCAN perturbation theory to third order, for the electrons at low frequency with the ions held", "program": "The DFT code, with our own scripts for the figures over directions", "known_error": "In our tests on CdTe, ZnGeP₂, GaAs and ZnO, whose gaps in r²SCAN are under 1.5 eV, the largest entries were 1.2, 1.2, 1.35 and 3.2 times those measured with infrared light (ZnO's by Zu et al., arXiv:2304.14532), and a smaller entry was far rougher."}, "notes": ["The response has local fields but no excitons, and keeps r²SCAN's own gap, which is about 0.6 eV on its k-mesh, though a mesh can miss the band edges.", "d is half of χ⁽²⁾, in Voigt's notation with x, y and z along a, b and c. Symmetry, and Kleinman's at low frequency, gives the entries that aren't listed, and all change sign in the inverted crystal.", "A powder's d is Kurtz and Perry's root mean square over orientations, which ignores phase matching. The largest d is a size, without its sign.", "A direction in square brackets is a lattice vector's.", "The values leave out spin–orbit coupling.", "The remaining notes are on the crystal's structure and ground state.", "In an intermetallic compound, boride, carbide or silicide of a transition metal, the gap in r²SCAN can be too wide as well as too narrow."], "structure": {"cell": {"a": 6.05}, "sites": [["V", "4a", 0, 0, 0], ["Ir", "4c", 0.25, 0.25, 0.25], ["Sn", "4b", 0.5, 0.5, 0.5]], "relaxed_in": "r²SCAN", "starting_structure": "a calculated one from the Alexandria database"}, "values": {"powder_d_pm_per_V": 185, "largest_d_with_pump_and_harmonic_polarised_alike_pm_per_V": 252, "light_polarised_for_that_d": "along [111]", "d_pm_per_V": {"d14": 218}, "refractive_index": 5.248, "miller_ratio_pm_per_V": 0.01}, "ground_state": {"method": "r²SCAN", "program": "dft", "energy_above_hull_meV_per_atom": 40, "magnetic_order": "none"}, "notes_on_the_results": {"notes": ["Miller's ratio is the powder's d over the cube of the mean linear susceptibility. The run bounds its own numerical error at 0.17 pm/V in an entry of d."]}, "run_times": {"this_property": ["r²SCAN DFPT Raman tensors and χ⁽²⁾ with their ground state (3 atoms, 6×6×6 k-mesh, 11×11×11 k-mesh for the density and further k-points of its own for the field's response): 34 s on 16 vCPUs (Intel Xeon)."]}}